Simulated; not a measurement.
{"formula": "SbCl3", "space_group": "Pnma", "property": "relaxed structure and formation energy", "method": {"name": "r²SCAN+rVV10", "program": "dft", "known_error": "On crystals of molecules or chains in our tests, it missed measured formation enthalpies by 0.07 eV per atom and volumes by 3% on average. Its competing phases and elements may have used any of our builds. Put on one zero, their energies agreed within 0.13 meV per atom in nine of ten, but about one magnetic run in fifty ended in another state."}, "notes": ["A learned potential took the relaxation's first steps, and DFT finished it. No distortion of lower symmetry was looked for, except any that an order of spins or orbitals brings, so the crystal may be unstable against one.", "The values with spin–orbit coupling rest on a further run, with no atom moved. All the others leave it out.", "The hull is built from a list of measured and predicted phases of these elements, in the same method. Most of those were relaxed by a learned potential and then loosely by DFT, which in a few left the potential's cell as it was.", "The cohesive energy is relative to free atoms, and not to free molecules.", "A label such as Cl1 counts that element's sites, in the structure's order.", "The formation energy is relative to rhombohedral Sb and Cl₂ molecules.", "In a crystal of molecules, the gap in r²SCAN+rVV10 was typically 35 to 45% narrower than by G₀W₀ in our tests."], "structure": {"cell": {"a": 7.929, "b": 9.096, "c": 6.262}, "sites": [["Sb", "4c", 0.0197, 0.25, 0.0205], ["Cl", "4c", 0.4377, 0.25, 0.8438], ["Cl", "8d", 0.1792, 0.5652, 0.8687]], "relaxed_in": "r²SCAN+rVV10", "before_relaxation": {"source": "a calculated one from the Materials Project", "space_group": "Pnma", "cell": {"a": 8.28, "b": 9.261, "c": 6.446}, "sites": [["Sb", "4c", 0.0127, 0.25, 0.0187], ["Cl", "4c", 0.4302, 0.25, 0.8326], ["Cl", "8d", 0.1731, 0.5672, 0.8703]]}}, "values": {"formation_energy_eV_per_atom": -1.099, "energy_above_hull_meV_per_atom": 0, "cohesive_energy_eV_per_atom": 2.78, "band_gap_eV": 3.89, "gap_is_direct": false, "least_direct_gap_eV": 3.95, "density_g_per_cm3": 3.35, "volume_Å3_per_atom": 28.23, "magnetic_order": "none", "formation_energy_with_spin_orbit_eV_per_atom": -1.091, "band_gap_with_spin_orbit_eV": 3.81, "least_direct_gap_with_spin_orbit_eV": 3.87, "dimensions_of_bonding": 0, "is_polar": false, "nearest_neighbours_Å": {"Sb–Cl": 2.37}, "neighbours": {"Sb": "5 Cl (1 at 2.37, 2 at 2.41 and 2 at 3.27 Å) [SbCl₃ trigonal pyramid; 1 more Cl at 3.49 Å]", "Cl1": "1 Sb at 2.37 Å", "Cl2": "2 Sb at 2.41 and 3.27 Å (106° apart)"}, "lowest_mixture_of_other_formulas": [{"formula": "SbCl5", "space_group": "P2_1/c", "share_of_atoms": 0.9, "formation_energy_eV_per_atom": -0.907, "structure_is_from": "the Materials Project"}, {"formula": "Sb", "share_of_atoms": 0.1}], "energy_above_that_mixture_meV_per_atom": -282}, "measured": ["Measured: cohesive energy 2.61 eV per atom (heats of formation).", "Measured: density 3.14 g/cm³ (orthorhombic, 298 K).", "Measured: density 3.14 g/cm³ (from unit cell).", "Measured: density 3.14 g/cm³ (288 to 298 K).", "Measured: formation enthalpy -382.2 kJ/mol, or -0.9903 eV/atom (298.15 K).", "Measured: formation enthalpy -382.2 kJ/mol (orthorhombic, 298 K).", "Measured: formation enthalpy -91 kcal/mol, or -0.987 eV/atom."], "notes_on_the_results": {"notes": ["Through its 5 Cl, Sb shares edges with 2 Sb.", "The strongest bonds, judged by their lengths, form separate SbCl₃ groups, and the shortest contact between those is Sb–Cl at 3.27 Å.", "Another structure of this formula, one built by analogy with a form of SbI₃, in space group P2_1/c, lies 1 meV per atom above the crystal, which counts as a tie, and has nearly the same volume.", "No moments survive from a start with parallel spins.", "The band gap is indirect, from a point near k = (0, 0.44, 0) to Γ. The least direct gap lies at Γ. Here k is in the reciprocal axes of the conventional cell."]}, "run_times": {"relaxation_and_ground_state": ["r²SCAN+rVV10 single point, 2 runs (16 atoms): 17 s (16 k-points) and 34 s (24 k-points, spin-polarised) on 4 vCPUs (Intel Xeon).", "r²SCAN+rVV10 relaxation (16 atoms, 24 k-points, 9 steps): 32 s on 4 vCPUs (Intel Xeon 6975P-C).", "r²SCAN+rVV10 relaxation (16 atoms, 80 k-points, 2 steps): 24 s on 16 vCPUs (Intel Xeon).", "r²SCAN+rVV10 single point with band energies, 3 runs (16 atoms, 24 k-points): from 14 s (bands at 15 k-points) to 32 s (bands at 14 k-points) on 4 vCPUs, summing to 70 s.", "r²SCAN+rVV10+SOC single point with band energies (16 atoms, 16 k-points, bands at 15 k-points): 26 s on 4 vCPUs (Intel Xeon 6975P-C).", "Together these used 18 vCPU-minutes."]}}